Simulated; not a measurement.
{"title": "On bare α-Al₂O₃(0001), one Al atom takes 3 Cl and then 2 NMe₃", "sort": "ligand addition", "process": "A model of a step in thermal atomic layer etching. Materials and reagents are varied systematically, so this pair needn't be a known or workable etch.", "surface": "bare α-Al₂O₃(0001). The reacting atom is one of the top Al atoms, chosen for its low coordination. It starts with 3 O as neighbours.", "notation": "Each energy is that of its equation's right side less the left, so it's negative where energy is released. What isn't in square brackets is a gas. NMe₃ is trimethylamine.", "series": [{"series": "On oxides, a metal atom takes 3 Cl and then 2 NMe₃", "what_changes": "the surface", "here": "bare α-Al₂O₃(0001)"}, {"series": "On bare α-Al₂O₃(0001), one Al atom takes 3 Cl and then 2 of a neutral base", "what_changes": "the ligand", "here": "NMe₃"}, {"series": "On bare α-Al₂O₃(0001), one Al atom takes 3 Cl and then one NMe₃ after another", "what_changes": "their number", "here": 2}], "method": {"slab": "The slab was cut from the bulk crystal, with 4 Al–O₃–Al layers, of which the lowest is held. Its back is bare and relaxed. For this record DFT relaxed all but the 35 held atoms of the slab's 140 (Al₅₆O₈₄), in a periodic cell of 12.58 by 12.58 Å at 120° (1.37 nm²) that is 27.5 Å high.", "dft": "Plane-wave PAW DFT in our DFT code, with a cutoff of 570 eV (around which the plane waves fade out), the Γ point alone, Gaussian smearing of 0.02 eV and a dipole correction. Each gas is one molecule in a box, at the same cutoff. Structures were converged on r²SCAN+rVV10's own forces, to 0.03 eV/Å unless a doubt says otherwise, by our optimiser, in which a learned potential only chooses the next point. Each energy is then a single point with a search for lower electronic states, magnetic ones included. The values in HSE06-D3(BJ), rev-vdW-DF2, RPBE and ωB97M-V are such single points on r²SCAN+rVV10's structures, and not those methods' own minima or saddles. RPBE has no dispersion term, so can put a state that dispersion binds, as it does a large adsorbed molecule, far too high.", "search": "Each changed surface was searched with the potential PET-MAD-S 1.6, learned from r²SCAN without spin, with D3(BJ) added, in 480 to 816 relaxations from random starts, short hot dynamics, ligands placed anew, hops of anions and hops of protons. Only forms in which every ligand is whole and bonded to the reacting atom, and no other metal atom has moved by over 1.6 Å, were counted. Those counts include a deeper search, from new starts and with more moves of anions, for the surface with 3 Cl and 1 NMe₃ on its Al atom and 3 H on its O atoms, the surface with 3 Cl and 2 NMe₃ on its Al atom and 3 H on its O atoms and the surface without its Al atom and with 3 H in its place. Some of its starts had the Cl and OH where other ligands' searches had put them. The vacancy was also searched without the limit on moves, which gained 0.1 eV at most. Molecules' shapes and spins were searched with the learned potential OrbMol-v2. DFT relaxed the lowest one or few of each, and its own lowest is given. A lower form may exist.", "crystal": "The bulk crystal is Al₂O₃ in the space group R-3c, relaxed in r²SCAN+rVV10, with a 5×5×5 mesh of k-points."}, "known_errors": ["This sort of step hasn't been checked against measurements on surfaces.", "A search with twice the effort and another seed led DFT to a form of one of the changed surfaces over 0.1 eV lower in 11 of 46 repeated cases (by up to 1.33 eV). Those repeats were made without any deeper search. On halides, slabs with 1.5 to 2.1 times the atoms changed 12 cases' energies by 0.076 eV on average (2.1% of their mean size), and by at most 0.22. VASP, on the same structures and where it found the same total moments, changed 26 cases' energies by 0.035 eV on average (1.3% of their mean size), and by at most 0.18. A finer k-mesh changed 24 cases' energies by 0.007 eV on average (0.2% of their mean size), and by at most 0.08.", "With two or more ligands on the atom, one search alone can miss a far lower form. ", "Molecules and crystals passed our check of the changes between like cases, against measured or tabulated enthalpies, which include the vibrations that these energies lack. r²SCAN+rVV10's mean errors, with their shares of the enthalpies' mean size, were 0.17 eV (5%) for 19 sublimations of halides, 0.10 eV (9%) for 13 gaseous dimers and adducts, 0.31 eV (33%) for 9 gas reactions that each exchange two to four F for Cl (half of it from InF₃ alone) and 0.33 eV (35%) for 4 reactions that form gaseous acetylacetonates. In the first two groups its values mostly lie above the enthalpies. On r²SCAN+rVV10's structures the four shares were 4, 8, 50 and 52% in HSE06-D3(BJ); 11, 10, 39 and 46% in rev-vdW-DF2; 43, 42, 41 and 53% in RPBE; 4, 5, 35 and 24% in ωB97M-V.", "Energies are electronic ones, extrapolated to no smearing, with no zero-point, thermal or entropy terms and no spin–orbit coupling. They hold for this slab and coverage, and the slab's size wasn't varied for this case.", "These are differences between minima. No barrier was calculated, nor any decomposition of the ligands, and each gas is the one written molecule, though some would condense or form larger ones."], "values": [{"quantity": "energy to take up the last ligand", "definition": "[the surface with 3 Cl and 1 NMe₃ on its Al atom and 3 H on its O atoms] + NMe₃ → [the surface with 3 Cl and 2 NMe₃ on its Al atom and 3 H on its O atoms]", "eV": {"r²SCAN+rVV10": -0.3, "HSE06-D3(BJ)": -0.23, "rev-vdW-DF2": -0.21, "ωB97M-V": -0.33}}, {"quantity": "energy for the atom to leave with its ligands", "definition": "[the surface with 3 Cl and 2 NMe₃ on its Al atom and 3 H on its O atoms] → [the surface without its Al atom and with 3 H in its place] + AlCl₃(NMe₃)₂", "eV": {"r²SCAN+rVV10": 1.89, "HSE06-D3(BJ)": 2.14, "rev-vdW-DF2": 1.65, "RPBE": 0.25, "ωB97M-V": 1.93}, "agreement": "The 4 methods with dispersion agree on the sign, and span 0.49 eV, or 26% of r²SCAN+rVV10's value. RPBE, without dispersion, has the same sign as r²SCAN+rVV10."}, {"quantity": "energy of the whole removal from this site", "definition": "[the starting surface] + 3 HCl + 2 NMe₃ → [the surface without its Al atom and with 3 H in its place] + AlCl₃(NMe₃)₂", "eV": {"r²SCAN+rVV10": -4.11, "HSE06-D3(BJ)": -3.82, "rev-vdW-DF2": -3.66, "RPBE": -2.56, "ωB97M-V": -4.01}, "agreement": "The 4 methods with dispersion agree on the sign, and span 0.45 eV, or 11% of r²SCAN+rVV10's value. RPBE, without dispersion, has the same sign as r²SCAN+rVV10."}, {"quantity": "energy of the whole removal from the bulk crystal", "definition": "[one Al atom's share of the bulk crystal] + 3 HCl + 2 NMe₃ → AlCl₃(NMe₃)₂ + 1.5 H₂O", "eV": {"r²SCAN+rVV10": -1.18, "HSE06-D3(BJ)": -1.05, "rev-vdW-DF2": -1.09, "RPBE": -0.85, "ωB97M-V": -1.17}, "agreement": "The 4 methods with dispersion agree on the sign, and span 0.13 eV, or 11% of r²SCAN+rVV10's value. RPBE, without dispersion, has the same sign as r²SCAN+rVV10."}], "notes": ["In the search for the surface with 3 Cl and 1 NMe₃ on its Al atom and 3 H on its O atoms, the learned potential met a form 3.54 eV below its own lowest, in which a ligand was no longer bonded to the reacting atom, and which DFT didn't calculate. That form was passed over, so the state may be metastable.", "With 3 Cl and 1 NMe₃, the Al atom has moved 6.3 Å from its site, and is already partly removed.", "In the search for the surface with 3 Cl and 2 NMe₃ on its Al atom and 3 H on its O atoms, the learned potential met a form 4.61 eV below its own lowest, in which a ligand was no longer bonded to the reacting atom, and which DFT didn't calculate. That form was passed over, so the state may be metastable.", "With 3 Cl and 2 NMe₃, the Al atom has moved 5.6 Å from its site, and is already partly removed.", "In r²SCAN+rVV10 the first NMe₃'s uptake costs 1.34 eV. So the state with one may be a forced one, or have a lower form, which makes the second's uptake look stronger."], "states": {"about": "All of these are r²SCAN+rVV10's, unless a key names another method. An atom's number is its place in the cell, and a bonded neighbour is any atom within about 1.3 times the sum of the covalent radii. A slab's gap and edges are those of the whole thin slab at its k-points, surface states and underside included, so they aren't the material's own. Where a molecule has no bound empty level, its LUMO is a state of its box. The dipole is the whole cell's, and is positive where its positive end is on top. Numbers differ from state to state. Positions are those of the reacting atom, its ligands and their bonded neighbours, or of the atoms around a vacancy, with the vacuum along +z.", "each": [{"state": "the starting surface", "formula": "Al₅₆O₈₄", "bonded_neighbours_Å": {"Al139": "O130 1.69, O126 1.69, O118 1.69"}, "bonds_that_tie_it_to_the_surface_Å": {"Al139": [1.69, 1.69, 1.69]}, "bader_charges_e": {"Al139": 2.55}, "gap_eV": {"r²SCAN+rVV10": 5.37, "HSE06-D3(BJ)": 6.18}, "band_edges_from_the_vacuum_eV": {"r²SCAN+rVV10": {"highest_filled": -6.65, "lowest_empty": -1.28}, "HSE06-D3(BJ)": {"highest_filled": -7.37, "lowest_empty": -1.19}}, "dipole_e_Å": 0.01, "positions_Å": "O118 10.56 3.56 12.62; O126 8.71 5.81 12.62; O130 7.69 3.08 12.62; Al139 8.98 4.15 12.76"}, {"state": "the surface with 3 Cl and 1 NMe₃ on its Al atom and 3 H on its O atoms", "formula": "Al₅₆C₃H₁₂NO₈₄Cl₃", "other_starts_relaxed_by_dft_lie_higher_by_eV": [0.04, 0.09, 0.28, 0.78, 0.94, 0.99, 1.0, 1.06], "bonded_neighbours_Å": {"Al139": "O122 1.79, N147 2.18, Cl145 2.33, Cl146 2.34, Cl142 2.45", "H141": "O130 0.96", "H143": "O126 0.97", "H144": "O118 0.96"}, "bonds_that_tie_it_to_the_surface_Å": {"Al139": [1.79]}, "ligands'_bonds_to_metal_atoms_Å": ["Cl: Cl142–Al138 2.37, Cl142–Al139 2.45", "Cl: Cl145–Al136 2.29, Cl145–Al139 2.33", "Cl: Cl146–Al135 2.30, Cl146–Al139 2.34", "NMe₃: N147–Al139 2.18"], "rise_from_its_starting_place_Å": 1.9, "bader_charges_e": {"Al139": 2.5, "Cl142": -0.84, "Cl145": -0.85, "Cl146": -0.84, "N147": -1.18, "sum over the ligands": -2.5}, "gap_eV": {"r²SCAN+rVV10": 4.92, "HSE06-D3(BJ)": 5.83}, "dipole_e_Å": 0.39}, {"state": "the surface with 3 Cl and 2 NMe₃ on its Al atom and 3 H on its O atoms", "formula": "Al₅₆C₆H₂₁N₂O₈₄Cl₃", "other_starts_relaxed_by_dft_lie_higher_by_eV": [0.09, 0.09, 0.1, 0.25], "bonded_neighbours_Å": {"Al139": "N145 2.10, N158 2.12, Cl141 2.18, Cl172 2.28, Cl143 2.29", "H142": "O126 0.96", "H144": "O130 0.97", "H171": "O118 0.96"}, "bonds_that_tie_it_to_the_surface_Å": {"Al139": "none"}, "ligands'_bonds_to_metal_atoms_Å": ["Cl: Cl141–Al139 2.18", "Cl: Cl143–Al136 2.47, Cl143–Al139 2.29", "NMe₃: N145–Al139 2.10", "NMe₃: N158–Al139 2.12", "Cl: Cl172–Al137 2.42, Cl172–Al139 2.28"], "rise_from_its_starting_place_Å": 3.81, "bader_charges_e": {"Al139": 2.48, "Cl141": -0.82, "Cl143": -0.84, "N145": -1.22, "N158": -1.21, "Cl172": -0.84, "sum over the ligands": -2.46}, "gap_eV": {"r²SCAN+rVV10": 5.11, "HSE06-D3(BJ)": 5.83}, "band_edges_from_the_vacuum_eV": {"r²SCAN+rVV10": {"highest_filled": -5.76, "lowest_empty": -0.65}, "HSE06-D3(BJ)": {"highest_filled": -6.54, "lowest_empty": -0.71}}, "dipole_e_Å": 0.58, "positions_Å": "O118 10.50 3.54 12.60; O126 8.71 5.77 12.57; O130 7.71 3.13 12.55; Al136 5.40 1.07 13.09; Al137 4.49 5.68 13.07; Al139 4.92 3.41 16.58; Cl141 4.92 3.51 18.75; H142 8.89 6.07 13.46; Cl143 5.32 1.42 15.53; H144 8.46 3.74 12.61; N145 2.86 3.00 16.61; C146 2.56 1.77 17.40; C147 2.32 2.78 15.24; C148 2.08 4.11 17.22; H149 3.11 0.93 16.97; H150 1.49 1.56 17.34; H151 2.85 1.91 18.43; H152 1.24 2.64 15.30; H153 2.53 3.64 14.60; H154 2.76 1.89 14.81; H155 2.45 4.32 18.22; H156 2.17 5.00 16.60; H157 1.03 3.82 17.26; N158 7.00 3.82 16.59; C159 7.56 3.79 15.22; C160 7.74 2.83 17.41; C161 7.29 5.17 17.16; H162 7.55 2.77 14.85; H163 8.60 4.13 15.25; H164 6.98 4.41 14.54; H165 7.45 2.90 18.45; H166 7.53 1.83 17.04; H167 8.81 3.02 17.31; H168 8.37 5.29 17.24; H169 6.84 5.25 18.15; H170 6.89 5.94 16.51; H171 10.77 3.20 13.45; Cl172 4.53 5.36 15.46"}, {"state": "NMe₃", "formula": "C₃H₉N", "bader_charges_e": {"N1": -1.03}}, {"state": "the surface without its Al atom and with 3 H in its place", "formula": "Al₅₅H₃O₈₄", "bonded_neighbours_Å": {"H140": "O130 0.96", "H141": "O126 0.97", "H142": "O118 0.96", "O130": "H140 0.96, Al111 1.80, Al102 1.89", "O118": "H142 0.96, Al107 1.80, Al104 1.89", "O126": "H141 0.97, Al112 1.79, Al105 1.86"}, "gap_eV": {"r²SCAN+rVV10": 5.38, "HSE06-D3(BJ)": 6.21}, "dipole_e_Å": 0.02, "positions_Å": "O118 10.51 3.57 12.57; O126 8.73 5.80 12.60; O130 7.70 3.14 12.57; H140 7.38 3.18 13.48; H141 8.92 4.85 12.69; H142 10.59 3.30 13.48"}, {"state": "AlCl₃(NMe₃)₂", "formula": "AlC₆H₁₈N₂Cl₃", "bonded_neighbours_Å": {"Al1": "Cl4 2.17, Cl2 2.17, Cl3 2.17, N18 2.18, N5 2.18"}, "bader_charges_e": {"Al1": 2.48, "Cl2": -0.83, "Cl3": -0.83, "Cl4": -0.83, "N5": -1.16, "N18": -1.16}, "homo_lumo_gap_eV": {"r²SCAN+rVV10": 6.9, "HSE06-D3(BJ)": 7.28}, "positions_Å": "Al1 8.46 9.53 9.92; Cl2 9.43 8.23 8.47; Cl3 6.31 9.43 10.19; Cl4 9.65 10.93 11.08; N5 8.20 11.05 8.37; C6 7.38 10.52 7.25; C7 7.52 12.24 8.91; C8 9.50 11.48 7.82; H9 6.40 10.23 7.63; H10 7.87 9.66 6.81; H11 7.26 11.30 6.49; H12 6.54 11.96 9.30; H13 7.39 12.99 8.12; H14 8.11 12.66 9.72; H15 10.11 11.89 8.61; H16 9.34 12.24 7.04; H17 10.01 10.62 7.38; N18 8.73 8.01 11.46; C19 8.04 6.75 11.10; C20 10.17 7.71 11.66; C21 8.18 8.47 12.76; H22 8.46 6.38 10.16; H23 6.98 6.95 10.97; H24 8.19 6.01 11.89; H25 10.59 7.34 10.73; H26 10.27 6.95 12.44; H27 10.69 8.61 11.96; H28 8.69 9.38 13.06; H29 8.33 7.70 13.52; H30 7.12 8.68 12.65"}, {"state": "HCl", "formula": "HCl", "bonded_neighbours_Å": {"H1": "Cl2 1.28"}, "bader_charges_e": {"H1": 0.29, "Cl2": -0.29}}, {"state": "H₂O", "formula": "H₂O", "bonded_neighbours_Å": {"H1": "O2 0.96"}, "bader_charges_e": {"H1": 0.57, "O2": -1.14}}]}, "run_times": ["r²SCAN+rVV10 relaxation in our DFT code, with the learned potential PET-MAD choosing the steps, 18 runs (140 to 172 atoms): 36 to 206 s each on 16 vCPUs (AMD EPYC, Intel Xeon).", "r²SCAN+rVV10 single point in our DFT code, with a search for lower electronic states, 18 runs (140 to 172 atoms): 47 to 171 s each on 16 vCPUs (AMD EPYC, AMD EPYC 9755, Intel Xeon, Intel Xeon 6975P-C).", "search for low forms with the learned potential PET-MAD and D3(BJ), 26 runs (142 to 172 atoms): 1,371 to 8,160 s each on 16 vCPUs (AMD EPYC, Intel Xeon).", "search for low forms with the learned potential PET-MAD and D3(BJ) (140 atoms): 2,277 s on 32 vCPUs (Intel Xeon).", "rev-vdW-DF2 single point in our DFT code, with a search for lower electronic states, 5 runs (140 to 172 atoms): 32 to 47 s each on 16 vCPUs (AMD EPYC).", "RPBE single point in our DFT code, with a search for lower electronic states, 5 runs (140 to 172 atoms): 20 to 72 s each on 16 vCPUs (AMD EPYC, AMD EPYC 9755).", "HSE06-D3(BJ) single point in our DFT code, with a search for lower electronic states, 3 runs (140 to 142 atoms): 14 to 16 s each on one H200.", "ωB97M-V single point in our DFT code, with a search for lower electronic states, 2 runs (140 to 142 atoms): 20 to 26 s each on one H200.", "HSE06-D3(BJ) single point in our DFT code, with a search for lower electronic states, 2 runs (159 to 172 atoms): 17 to 20 s each on one H100.", "ωB97M-V single point in our DFT code, with a search for lower electronic states, 3 runs (142 to 172 atoms): 30 to 42 s each on one H100.", "search for a molecule's low forms with the learned potential OrbMol-v2, 4 runs (2 to 30 atoms): 8 to 85 s each on 8 vCPUs (AMD EPYC, Intel Xeon).", "r²SCAN+rVV10 relaxation of a molecule in our DFT code, with the learned potential OrbMol-v2 choosing the steps, 4 runs (2 to 30 atoms): 13 to 78 s each on 16 vCPUs (AMD EPYC, Intel Xeon).", "r²SCAN+rVV10 single point of a molecule in our DFT code, with a search for lower electronic states, 3 runs (2 to 13 atoms): 32 to 40 s each on 8 vCPUs (AMD EPYC).", "rev-vdW-DF2 single point of a molecule in our DFT code, with a search for lower electronic states, 3 runs (2 to 13 atoms): 18 to 22 s each on 8 vCPUs (AMD EPYC).", "RPBE single point of a molecule in our DFT code, with a search for lower electronic states, 3 runs (2 to 13 atoms): 9 to 11 s each on 8 vCPUs (AMD EPYC).", "HSE06-D3(BJ) single point of a molecule in our DFT code, with a search for lower electronic states, 3 runs (2 to 13 atoms): 17 to 30 s each on 8 vCPUs (AMD EPYC).", "ωB97M-V single point of a molecule in our DFT code, with a search for lower electronic states, 3 runs (2 to 13 atoms): 60 to 89 s each on 8 vCPUs (AMD EPYC).", "r²SCAN+rVV10 single point of a molecule in our DFT code, with a search for lower electronic states (30 atoms): 71 s on 16 vCPUs (Intel Xeon).", "rev-vdW-DF2 single point of a molecule in our DFT code, with a search for lower electronic states (30 atoms): 44 s on 16 vCPUs (Intel Xeon).", "RPBE single point of a molecule in our DFT code, with a search for lower electronic states (30 atoms): 20 s on 16 vCPUs (AMD EPYC).", "HSE06-D3(BJ) single point of a molecule in our DFT code, with a search for lower electronic states (30 atoms): 13 s on one H100.", "ωB97M-V single point of a molecule in our DFT code, with a search for lower electronic states (30 atoms): 23 s on one H100.", "r²SCAN+rVV10 single point of the bulk crystal in our DFT code, with a search for lower electronic states (10 atoms): 4 s on 16 vCPUs (AMD EPYC).", "rev-vdW-DF2 single point of the bulk crystal in our DFT code, with a search for lower electronic states (10 atoms): 5 s on 16 vCPUs (AMD EPYC).", "RPBE single point of the bulk crystal in our DFT code, with a search for lower electronic states (10 atoms): 4 s on 16 vCPUs (AMD EPYC).", "HSE06-D3(BJ) single point of the bulk crystal in our DFT code, with a search for lower electronic states (10 atoms): 13 s on one H200.", "ωB97M-V single point of the bulk crystal in our DFT code, with a search for lower electronic states (10 atoms): 15 s on one H200."]}